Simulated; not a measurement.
{"formula": "Dy2RuB6", "space_group": "Pbam", "property": "optical response and colour of a metal", "method": {"name": "r²SCAN", "program": "our DFT code", "known_error": "In our tests on 21 metals, its reflectance near 633 nm missed the measured one by 4 percentage points in the median, but by 19 to 28 in copper, TiN and AuAl₂, and in an earlier test by 38 in VN."}, "notes": ["The spectrum is that of independent particles, without local fields or spin–orbit coupling. The free electrons' damping isn't calculated, but taken as 0.1 eV. The transitions between bands are smeared by 0.1 eV, and their lifetimes, which would smooth peaks and dips, are left out.", "A reflectance is a flat surface's at normal incidence, and the colour is that of its mirror reflection in daylight. They and ε are means over polarisations. The film is free-standing and has that mean ε, and the sunlight is AM1.5G. The sphere is far smaller than the wavelength, and a value for a range is a mean over photon energy.", "The 4f electrons of Dy are held in the core, so every transition from or to them is missing.", "The lowest plasmon is taken as the first energy at which ε₁ rises through zero with an ε₂ under 2, or under 5 if that zero is sharp. The strongest peak of energy loss can lie far higher. Over 8 eV ε₁ often grazes zero, so the plasmon can be many eV wide, and another zero could have counted. Its energy hasn't been tested against measurement.", "The remaining notes are on the crystal's structure and ground state.", "Dy is calculated as trivalent, with its 4f electrons held in the core, so their moment and levels are left out. Its PAW file is pslibrary's, regenerated with an added f projector that was set by agreement with VASP."], "structure": {"cell": {"a": 9.131, "b": 11.492, "c": 3.658}, "sites": [["Dy", "4g", 0.0561, 0.1272, 0], ["Dy", "4g", 0.1771, 0.414, 0], ["Ru", "4g", 0.1378, 0.6788, 0], ["B", "4h", 0.0159, 0.2871, 0.5], ["B", "4h", 0.0539, 0.5674, 0.5], ["B", "4h", 0.1116, 0.9692, 0.5], ["B", "4h", 0.1323, 0.8143, 0.5], ["B", "4h", 0.2096, 0.2332, 0.5], ["B", "4h", 0.2472, 0.5801, 0.5]], "relaxed_in": "r²SCAN", "starting_structure": "a calculated one from the Materials Project"}, "values": {"unscreened_plasma_energy_of_free_electrons_eV": 1.69, "least_unscreened_plasma_energy_over_polarisations_eV": 1.28, "polarisation_of_plasmon_and_onset": "along a", "lowest_plasmon_eV": 19.83, "interband_onset_eV": null, "reflectance_percent": {"450 nm": 45, "550 nm": 48, "633 nm": 47, "650 nm": 47}, "permittivity_at_633_nm": {"ε1": 14, "ε2": 17}, "interband_ε2": {"0.5 eV": 13, "0.75 eV": 8.1, "1 eV": 12, "1.25 eV": 14, "1.5 eV": 16, "2 eV": 17, "3 eV": 16, "5 eV": 8.7}, "colour_CIELAB": {"L*": 75, "a*": -1, "b*": 2, "C*": 2}, "sunlight_absorbed_by_an_opaque_piece_percent": 54, "daylight_through_a_10_nm_film_percent": 23, "width_of_hyperbolic_range_eV": 0.0, "absorption_of_a_small_sphere_in_water_um2_per_um3": {"400 to 700 nm": 11, "700 to 1350 nm": 3.0}, "mean_interband_ε2_from_800_to_2500_nm": 12}, "ground_state": {"method": "r²SCAN", "program": "our DFT code", "energy_above_hull_meV_per_atom": 0, "magnetic_order_without_4f_moments": "none"}, "notes_on_the_results": {"notes": ["The free electrons' plasma energy is 1.69 eV (1.9 along a, 1.8 along b and 1.3 along c). The plasmon is given for light polarised along a, where the crystal conducts best. That polarisation's ε₁ first rises through zero at 0.43 eV, but with an ε₂ of 25 that is too damped to count as a plasmon. The lowest zero that is sharp, or has little loss, is the plasmon at 19.83 eV.", "Up to 8 eV, the mean ε₂ of the transitions between bands has a local peak of 19 at 2.3 eV. For light polarised along a, the ε₂ of the transitions between bands is already over 1 at 0.3 eV, the lowest energy that is looked at, so no onset is given. A clear window, in which it stays under 1 just above the plasmon, is looked for only where the plasmon lies under 5 eV.", "The absorption of a small sphere of it in water has no strong, clear peak between 0.5 and 5 eV, but rises to 40 μm² per μm³ by 5 eV. The sphere's plasmon needs ε₁ near −3.5 and a small ε₂.", "From 7.23 eV to 8 eV, the highest that is looked at, ε₁ is negative for one polarisation and positive for another, and that is the widest of several such stretches. But to count as hyperbolic it has to be larger in size than ε₂ in both, and no such range is 0.05 eV wide. Within that stretch it comes nearest at 7.56 eV, where ε is 1.8 + 7.8i along a, 1.3 + 7.4i along b and −0.26 + 7.1i along c."]}, "run_times": {"this_property": ["Our DFT code, r²SCAN single point with independent-particle optics (36 atoms, 162 k-points, 301 bands, k·p interpolation between the k-points): 2.0 min on 16 vCPUs (AMD EPYC)."]}}